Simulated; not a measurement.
{"formula": "Na3OI", "space_group": "Pm-3m", "property": "orbital make-up of the electronic states", "method": {"name": "r²SCAN, with Löwdin's projections of the states", "program": "our DFT code", "known_error": "In our tests on 61 crystals, our DFT code and VASP agreed within 0.05 eV on a centre and 1 point on a share nine times in ten, but another choice of orbitals often changes a share by 10 to 60% of itself, and typically moves a centre by 0.1 eV, or by 0.3 for an early metal's d and 0.7 for a metal's p."}, "notes": ["Our DFT code projects the states on free atoms' orbitals, made orthogonal by Löwdin's method, and our own script averages over energy, so counts and shares are approximate.", "A shell's centre is the mean energy of the middle 80% of its filled states, over all its element's atoms, and its marks are the means around their 10% and 90% points. Its count includes its share of the bonds, so a formally empty shell has one too.", "What a shell has below the lowest energy that is counted, as in the 2s bands of N, O and F, is left out, so its count can be short.", "Energies are from the valence-band top, and states are counted down to −12 eV. A shell may have gaps between its marks, so its centre is a mean and needn't be a level. Weight in a distant band can pull a mark far out, and the centre too.", "The shares of the highest filled and the lowest empty state are means over any states that are degenerate with them. Those within 0.3 eV can differ, since a flatter band nearby can outweigh that state.", "These states are calculated without spin–orbit coupling, which would split I 5p.", "The remaining notes are on the crystal's structure and ground state.", "The gap in r²SCAN is typically 20 to 30% too narrow, by our tests."], "caution": "Some of these results are doubtful; see the notes after them.", "structure": {"cell": {"a": 4.667}, "sites": [["Na", "3c", 0, 0.5, 0.5], ["O", "1b", 0.5, 0.5, 0.5], ["I", "1a", 0, 0, 0]], "relaxed_in": "r²SCAN", "starting_structure": "a calculated one from the Open Quantum Materials Database"}, "values": {"filled_shells": {"O 2p": {"electrons_per_atom": 5.4, "centre_eV": -0.28, "lower_mark_eV": -0.5, "upper_mark_eV": -0.1}, "I 5p": {"electrons_per_atom": 5.6, "centre_eV": -3.07, "lower_mark_eV": -3.6, "upper_mark_eV": -2.3}}, "shares_within_0.3_eV_of_the_valence_band_top_percent": {"O 2p": 91, "I 5p": 4, "the rest": 6}, "shares_within_0.3_eV_of_the_conduction_band_bottom_percent": {"O 2p": 2, "I 5p": 2, "the rest": 96}, "shares_of_the_highest_filled_state_percent": {"O 2p": 92, "I 5p": 5, "the rest": 3}, "shares_of_the_lowest_empty_state_percent": {"the rest": 100}}, "ground_state": {"method": "r²SCAN", "program": "our DFT code", "energy_above_hull_meV_per_atom": 0, "magnetic_order": "none"}, "notes_on_the_results": {"notes": ["The rest of the states lies in shells that aren't named, such as most elements' outer s, or in no orbital, as between the atoms. At the conduction-band bottom it is so large that the named shells are a poor description. Most metals' empty p shells aren't projected on, so their neighbours' counts and shares take in part of that weight.", "The remaining notes are on the crystal's structure and ground state.", "Learned potentials relaxed some other structures of this formula and put them higher, and DFT didn't calculate them, so one may still be lower."]}, "run_times": {"this_property": ["Our DFT code, r²SCAN single point with density of states (5 atoms, 6×6×6 k-mesh, 12×12×12 k-mesh for the density of states): 11 s on 4 vCPUs (Intel Xeon)."]}}